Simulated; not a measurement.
{"subject": "A step of wet etching: the Si–Si bond of Si(OH)₃–SiH₃, attacked in water by ClO⁻, as an oxidant, with 3 further water molecules", "context": "The cluster is a free molecule that stands for one site of silicon, with no lattice to hold it. The etchant is met in alkaline hypochlorite. Clusters and etchants are crossed systematically, so this needn't be a workable etch, and one step's rate isn't a film's etch rate.", "cluster_smiles": "O[Si:1](O)(O)[SiH3:2]", "etchant_smiles": "[O-:3][Cl:4]", "numbered_atoms": "1 is the centre, 2 leaves it, and 3 or an atom like it attacks, and parts from 4. Protons on N, O, S and halogens are free to move, so the names are of the starting forms.", "total_charge": -1, "method": {"search": "A learned potential (OrbMol-v2), with a correction for the solvent that we fitted to DFT, searched at random for the complexes, intermediates and saddles, with protons passing directly or by way of the other molecules. It kept only paths on which the named etchant breaks the named bond, though a water may bind the centre too, and which leave the cluster's other bonds whole. So an attack by another of the molecules, on another bond or on a capping group may be faster. Most of that search ran on a quicker network that we taught to copy the potential, which then refined the lowest. A further search sought only a 1,2-shift, in which the oxidant's O binds one end of the bond, and the other end moves on to it as the oxidant splits. All structures are closed shells, so no path by way of radicals, or of the solid's own electrons and holes, was searched.", "structures_and_vibrations": "B3LYP-D4 in PySCF, in a C-PCM continuum of water with SMD's radii (but at least 2 Å for metals), then converged the lowest candidates, followed each saddle downhill to both its ends by relaxations in short steps, and gave the vibrations, by differences of its forces. Its basis is def2-SVP on H to F, and def2-TZVP on heavier atoms without the main groups' f functions, with diffuse functions on N, chalcogens and halogens. Every structure, vibration and energy here is from DFT or beyond. ", "energies": "Final energies are single points by PySCF, in the def2-TZVPD basis with density fitting, in SMD's continuum of water at 25 °C, with SMD18's radii for Br and I and at least 2 Å for each metal. Elements past Kr have def2's scalar-relativistic core potentials, and there is no other relativity, no spin–orbit coupling and no counterpoise correction. The second continuum is C-PCM, with 1.2 times the van der Waals radii (1.32 Å for H, and at least 2.4 Å for metals) and no surface tensions. The values in a vacuum are on the same structures. There most ions with two or more negative charges don't bind their last electrons, which only the basis holds in. CCSD(T) is a composite estimate of its basis limit in a vacuum, with ωB97M-V's solvation energy added: Hartree–Fock in quadruple zeta, MP2's correlation extrapolated from triple and quadruple zeta (both by PySCF), and Psi4's DLPNO-CCSD(T) less its local MP2 in triple zeta, with its normal cut-offs, but for a tight one on pairs and looser ones on triples. The bases are jun-cc-pV(n+d)Z for H, B to F and Al to Cl, cc-pwCVnZ for the d block, and aug-cc-pwCVnZ less its highest diffuse shell for the heavier p block, with core potentials from Cu on. The d block's outer cores and the heavier p block's d shells are correlated, and other cores are frozen. On 14 small reactions of ours, the local approximation was 0.014 eV (0.6% of their mean size) from canonical CCSD(T) on average, and at most 0.04 eV (3%), and bound every complex a little too weakly.", "charges_and_bond_orders": "Charges, Wiberg's bond orders (both in intrinsic atomic orbitals) and frontier levels are ωB97M-V's in SMD. Atoms are numbered by their lines in that point's own structure, and angles are in degrees.", "free_energies": "A free energy adds to each method's energy the zero-point and thermal terms of a rigid rotor and harmonic oscillator, with Grimme's free-rotor entropy for soft modes, at 1 mol/L. Each state is the lowest arrangement that was found for it, with no symmetry number or entropy of conformers, so values are for one bond. Changes of conformer and of hydrogen bonds, the moves of protons away from an intermediate's centre or within the reactants' and products' complexes, and a metal's uptake of water are all taken to be fast.", "barriers_and_rates": "The barrier is the largest rise in free energy along the path, from the separate reactants, their complex, or any intermediate that is reached before that rise's top. B3LYP-D4, with estimated thermal terms, judges which minima off the path are so reached. But where such a minimum seemed deep enough to raise the barrier, and its way in lay within about 30 kJ/mol of that top, ωB97M-V at 25 °C settles it for all methods. Every method's barrier is along the path that is lowest by ωB97M-V, which needn't be its own lowest. Rates are Eyring's, with no tunnelling or recrossing. The continuum is that of pure water at 25 °C at every temperature, which is a rough stand-in for a hot or concentrated bath, and its own entropy is counted in the energy. Bringing molecules together costs a gas's entropy here, so a barrier from the separate reactants probably grows too fast with temperature, by roughly 15 kJ/mol in 100 K, and these rates give no reliable activation energy."}, "known_errors": "These calculations missed their check against measurements, in every method. On 31 measured rates of molecules in water, ωB97M-V's barriers are 13 kJ/mol (17%) off on average, which is over a hundredfold in rate. It orders 49 of 53 clearly different pairs of molecules' rates rightly, but its differences are about as far off as the measured ones are large. Against 19 etch rates of Si, Ge and their compounds, each taken as one site's barrier, it's 27 kJ/mol (30%) off, and orders only 16 of 21 clear pairs rightly, so it doesn't predict selectivities. Its 22 activation energies are 30 kJ/mol (51%) too low on average. No molecule tested an oxidation, fluoride's attack on Si, or any bond of Si or Ge but Si–O, and nothing tested HfO₂, ZrO₂, a low-k film or any III–V compound but AlN. For Si–Si and Si–H bonds, ωB97M-V's barriers are 4 kJ/mol (5%) off on average against five etch rates of silicon, in baths with no oxidant. The products' complex is the lowest oxidised form that was found, which may lie further steps beyond the last saddle. The search sought only the transfer of the oxidant's O, and not of its Cl, which may be much faster. In our own tests, three new searches in place of the one, with an earlier and less thorough way of following them up, moved 102 barriers by 4 kJ/mol (6%) on average, 13 of them by over 10, and by at most 26. Converging and vibrating the structures again in a triple-zeta basis on every atom moved 21 smaller cases' barriers by 1.2 kJ/mol (1.4%) on average, and by at most 4. The forces leave out the grid's response. Adding it, on a finer grid, moved 34 structures' free energies by 0.3 kJ/mol on average (0.4% of a typical barrier), and by at most 3.", "separate_reactants": {"about": "The zero of every level is the cluster alone at 1 mol/L, and the etchant together with its waters at 1 mol/L, each in the continuum.", "cluster": {"centre": "Si2", "centre's_charge": 1.56, "centre's_neighbours": [{"atoms": "Si2–Si5", "group": "SiH₃, which leaves", "length_ang": 2.341, "bond_order": 0.9, "charge": 0.3}, {"atoms": "Si2–O1", "group": "OH", "length_ang": 1.649, "bond_order": 0.74, "charge": -0.91, "hydrogen_bonds_accepted": 0, "angle_from_the_leaving_atom": 114}, {"atoms": "Si2–O3", "group": "OH", "length_ang": 1.648, "bond_order": 0.76, "charge": -0.91, "hydrogen_bonds_accepted": 0, "angle_from_the_leaving_atom": 105}, {"atoms": "Si2–O4", "group": "OH", "length_ang": 1.649, "bond_order": 0.74, "charge": -0.91, "hydrogen_bonds_accepted": 0, "angle_from_the_leaving_atom": 114}], "highest_filled_eV": -10.131, "lowest_empty_eV": 0.69}, "etchant_with_its_waters": {"molecules": "OCl⁻ + 3 H₂O", "highest_filled_eV": -9.177, "imaginary_modes_counted_as_real_per_cm": ["35i"]}}, "mechanism": "oxidation in one step", "lowest_path_found": [{"point": "the reactants' complex", "molecules": "Si₂H₆O₃ + OCl⁻ + 3 H₂O", "free_energy_at_25_C_kJ_per_mol": {"ωB97M-V": 11.4, "PBE0-D3(BJ)": 4.9, "r²SCAN-D4": 1.8, "LC-ωPBE-D3(BJ)": 14.1, "CCSD(T)": 13.8, "ωB97M-V in C-PCM": 3.2}, "energy_without_thermal_terms_by_ωB97M-V_kJ_per_mol": -58.7, "centre": "Si2", "centre's_charge": 1.53, "centre's_neighbours": [{"atoms": "Si2–Si5", "group": "SiH₃, which leaves", "length_ang": 2.342, "bond_order": 0.91, "charge": 0.29}, {"atoms": "Si2–O1", "group": "OH", "length_ang": 1.644, "bond_order": 0.76, "charge": -0.95, "hydrogen_bonds_accepted": 0, "angle_from_the_leaving_atom": 106}, {"atoms": "Si2–O3", "group": "OH", "length_ang": 1.651, "bond_order": 0.74, "charge": -0.95, "hydrogen_bonds_accepted": 0, "angle_from_the_leaving_atom": 112}, {"atoms": "Si2–O4", "group": "OH", "length_ang": 1.639, "bond_order": 0.78, "charge": -0.96, "hydrogen_bonds_accepted": 0, "angle_from_the_leaving_atom": 108}]}, {"point": "saddle 1", "what": "Between the two ends of its descents, Si2–O6 forms, Si5–O6 forms, Si2–Si5 breaks and O6–Cl7 breaks.", "unstable_mode_per_cm": "128i", "that_mode_mostly_changes": ["Si2–O6"], "free_energy_at_25_C_kJ_per_mol": {"ωB97M-V": 34.7, "PBE0-D3(BJ)": 40.5, "r²SCAN-D4": 30.2, "LC-ωPBE-D3(BJ)": 43.5, "CCSD(T)": 40.0, "ωB97M-V in C-PCM": 34.5}, "energy_without_thermal_terms_by_ωB97M-V_kJ_per_mol": -36.6, "centre": "Si2", "centre's_charge": 1.53, "centre's_neighbours": [{"atoms": "Si2–Si5", "group": "SiH₃, which leaves", "length_ang": 2.349, "bond_order": 0.86, "charge": 0.26}, {"atoms": "Si2–O1", "group": "OH", "length_ang": 1.702, "bond_order": 0.63, "charge": -0.95, "hydrogen_bonds_accepted": 0, "angle_from_the_leaving_atom": 98}, {"atoms": "Si2–O3", "group": "OH", "length_ang": 1.669, "bond_order": 0.71, "charge": -0.91, "hydrogen_bonds_accepted": 0, "angle_from_the_leaving_atom": 119}, {"atoms": "Si2–O4", "group": "OH", "length_ang": 1.647, "bond_order": 0.76, "charge": -0.93, "hydrogen_bonds_accepted": 0, "angle_from_the_leaving_atom": 118}, {"atoms": "Si2–O6", "group": "O(Cl)", "length_ang": 2.299, "bond_order": 0.22, "charge": -0.72, "hydrogen_bonds_accepted": 2, "angle_from_the_leaving_atom": 79}], "other_changing_bonds": [{"atoms": "Si5–O6", "length_ang": 2.966, "bond_order": 0}]}, {"point": "the products' complex", "molecules": "Si₂H₆O₄ + Cl⁻ + 3 H₂O", "free_energy_at_25_C_kJ_per_mol": {"ωB97M-V": -521.9, "PBE0-D3(BJ)": -501.2, "r²SCAN-D4": -516.7, "LC-ωPBE-D3(BJ)": -506.6, "CCSD(T)": -523.3, "ωB97M-V in C-PCM": -536.4}, "energy_without_thermal_terms_by_ωB97M-V_kJ_per_mol": -605.3, "centre": "Si2", "centre's_charge": 1.93, "centre's_neighbours": [{"atoms": "Si2–Si5", "group": "SiH₃(O), which leaves", "length_ang": 3.124, "bond_order": 0, "charge": 1.05}, {"atoms": "Si2–O1", "group": "OH", "length_ang": 1.634, "bond_order": 0.76, "charge": -0.95, "hydrogen_bonds_accepted": 0}, {"atoms": "Si2–O3", "group": "OH", "length_ang": 1.635, "bond_order": 0.76, "charge": -0.94, "hydrogen_bonds_accepted": 0}, {"atoms": "Si2–O4", "group": "OH", "length_ang": 1.639, "bond_order": 0.75, "charge": -0.94, "hydrogen_bonds_accepted": 0}, {"atoms": "Si2–O6", "group": "O(Si)", "length_ang": 1.624, "bond_order": 0.72, "charge": -1.02, "hydrogen_bonds_accepted": 0}]}], "barrier": {"at_25_C_kJ_per_mol": {"ωB97M-V": 34.7, "PBE0-D3(BJ)": 40.5, "r²SCAN-D4": 30.2, "LC-ωPBE-D3(BJ)": 43.5, "CCSD(T)": 40.0, "ωB97M-V in C-PCM": 34.5}, "range_over_the_methods_kJ_per_mol": 13.3, "that_range_as_percent_of_ωB97M-V's_barrier": 38, "by_ωB97M-V_it_runs": "from the separate reactants to saddle 1", "its_parts_by_ωB97M-V_kJ_per_mol": {"energy_in_a_vacuum": -88.1, "the_continuum": 51.5, "zero_point_energy": 13.1, "thermal_enthalpy": -3.0, "minus_T_times_entropy": 61.2}, "the_same_rise_by_the_structures'_B3LYP-D4_kJ_per_mol": 43.6}, "rates": [{"celsius": 25, "barrier_by_ωB97M-V_kJ_per_mol": 34.7, "log10_of_the_rate_per_second_with_1_mol_per_L_of_etchant": {"ωB97M-V": 6.7, "PBE0-D3(BJ)": 5.7, "r²SCAN-D4": 7.5, "LC-ωPBE-D3(BJ)": 5.2, "CCSD(T)": 5.8, "ωB97M-V in C-PCM": 6.7}, "log10_of_the_dilute_rate_constant_from_the_separate_reactants_by_ωB97M-V_L_per_mol_s": 6.7}, {"celsius": 80, "barrier_by_ωB97M-V_kJ_per_mol": 45.6, "log10_of_the_rate_per_second_with_1_mol_per_L_of_etchant": {"ωB97M-V": 6.1, "PBE0-D3(BJ)": 5.3, "r²SCAN-D4": 6.8, "LC-ωPBE-D3(BJ)": 4.8, "CCSD(T)": 5.3, "ωB97M-V in C-PCM": 6.1}}], "net_reaction": {"about": "That bond's reaction with the neutral reagent, between separate molecules in the continuum with no explicit water, each at 1 mol/L but for water, which is pure. The path's own products may differ from these, as by taking up water. Against eight measured equilibria, ωB97M-V's net reactions are 28 kJ/mol (109%) too favourable for the four in which HF replaces a borate's OH, and 6 (47%) off on average for the rest.", "smiles": "OCl + O[Si](O)(O)[SiH3] >> Cl + O[Si](O)(O)O[SiH3]", "free_energy_at_25_C_kJ_per_mol": {"ωB97M-V": -462.1, "PBE0-D3(BJ)": -437.6, "r²SCAN-D4": -454.8, "LC-ωPBE-D3(BJ)": -454.7, "CCSD(T)": -467.3, "ωB97M-V in C-PCM": -467.1}, "energy_without_thermal_terms_by_ωB97M-V_kJ_per_mol": -468.1}, "other_saddles_or_held_points": {"about": "These are the structures' own B3LYP-D4 energies, with no thermal terms, above the reactants' complex. None is on the paths above.", "list": [{"between": ["the reactants' complex", "an adduct"], "is_a_saddle": true, "energy_kJ_per_mol": 41.1, "changing_bonds_ang": ["Si–O 2.31"]}, {"between": ["the reactants' complex", "the products' complex"], "is_a_saddle": true, "energy_kJ_per_mol": 50.4, "changing_bonds_ang": ["Si–Si 2.42", "Si–O 2.69", "Si–O 1.86", "O–Cl 1.83"]}, {"between": ["the products' complex", "an intermediate with the bond whole"], "is_a_saddle": true, "energy_kJ_per_mol": 51.4, "changing_bonds_ang": ["Si–Si 2.42", "Si–O 2.62", "Si–O 1.83", "O–Cl 1.84"]}]}, "starts_in_the_search": 15108, "series": ["Si–SiH₃, with OH or SiH₃ on the centre, in which what changes is the number of SiH₃ groups on the centre", "Si–SiH₃, with H or OH on the centre, in which what changes is the number of OH groups on the centre", "Si–SiH₃, with OH or F on the centre, in which what changes is the number of F groups on the centre", "M(OH)₃–M′H₃, in which what changes is the elements M and M′", "Si(OH)₃ bound to a larger piece of Si or SiGe, in which what changes is the group that leaves", "Si(OH)₃ bound to a substituted Si, in which what changes is the group that leaves", "Si(OH)₃ bound to a dopant, in which what changes is the group that leaves", "Si(OH)₃–SiH₃ with each etchant"], "structures_ang": {"the separate cluster": ["O -1.732 -1.015 0.006", "Si -0.203 -0.495 -0.323", "O 0.936 -1.598 0.124", "O -0.298 -0.325 -1.960", "Si 0.374 1.481 0.791", "H -1.951 -1.254 0.920", "H 0.886 -2.505 -0.220", "H 0.492 -0.037 -2.441", "H 0.319 1.281 2.263", "H -0.574 2.564 0.421", "H 1.750 1.904 0.418"], "the reactants' complex": ["O -1.080 -1.798 0.914", "Si 0.260 -1.432 0.035", "O 1.272 -0.556 1.000", "O -0.076 -0.591 -1.331", "Si 1.207 -3.482 -0.586", "O 0.034 2.002 -1.221", "Cl 0.007 2.668 -2.785", "O -2.265 2.267 0.041", "O -2.409 0.319 1.925", "O 2.419 1.602 -0.177", "H -1.584 -1.034 1.311", "H 1.769 0.205 0.599", "H -0.050 0.423 -1.318", "H 2.470 -3.265 -1.345", "H 0.289 -4.273 -1.451", "H 1.533 -4.312 0.607", "H -1.392 2.219 -0.453", "H -2.295 3.157 0.420", "H -1.947 0.647 2.712", "H -2.340 1.055 1.260", "H 1.555 1.872 -0.609", "H 2.624 2.308 0.454"], "saddle 1": ["O 2.147 0.274 -2.334", "Si 0.820 0.357 -1.273", "O -0.341 0.680 -2.429", "O 1.400 1.615 -0.382", "Si 0.971 -1.809 -0.376", "O -0.996 0.351 0.138", "Cl -1.965 1.767 0.205", "O -2.676 -1.566 -0.797", "O -0.645 -0.041 2.749", "O 0.977 2.126 2.296", "H 1.999 -0.246 -3.137", "H -1.250 0.708 -2.099", "H 1.094 1.765 0.542", "H 2.372 -2.015 0.094", "H 0.737 -2.800 -1.466", "H 0.079 -2.175 0.753", "H -2.063 -0.870 -0.442", "H -2.554 -1.526 -1.757", "H -0.164 -0.867 2.907", "H -0.792 -0.008 1.761", "H 0.418 1.367 2.596", "H 0.431 2.912 2.452"], "the products' complex": ["O -1.212 -0.754 0.698", "Si -1.116 0.298 -0.549", "O -0.123 1.556 -0.225", "O -0.692 -0.446 -1.946", "Si -4.189 0.820 -0.342", "O -2.602 0.917 -0.767", "Cl 2.091 -1.822 -1.783", "O 1.101 -2.001 1.241", "O 2.590 0.135 2.197", "O 2.529 0.952 -0.441", "H -0.380 -1.242 0.951", "H 0.852 1.410 -0.314", "H 0.181 -0.909 -1.965", "H -4.345 1.081 1.109", "H -4.721 -0.528 -0.659", "H -4.927 1.843 -1.116", "H 1.655 -1.300 1.663", "H 1.466 -2.074 0.331", "H 2.699 0.511 1.293", "H 3.487 -0.092 2.485", "H 2.522 0.102 -0.948", "H 3.135 1.542 -0.916"]}, "run_times": ["search by a learned potential (OrbMol-v2) plus a model of solvation, 5 runs (11 to 22 atoms): 36 to 1,093 s each on 16 vCPUs (AMD EPYC).", "convergence of saddles, with the descents to their ends, by B3LYP-D4 in C-PCM water, in PySCF, 6 runs (22 atoms): 90 to 2,202 s each on 8 vCPUs (AMD EPYC, Intel Xeon).", "relaxation of the lowest candidates by B3LYP-D4 in C-PCM water, in PySCF, 2 runs (22 atoms): 271 to 331 s each on 8 vCPUs (AMD EPYC, Intel Xeon).", "search by a learned potential (OrbMol-v2) plus a model of solvation, 2 runs (22 atoms): 337 to 462 s each on 32 vCPUs (AMD EPYC, Intel Xeon).", "vibrations by B3LYP-D4 in C-PCM water, in PySCF, 3 runs (22 atoms): 565 to 612 s each on 16 vCPUs (AMD EPYC).", "def2-TZVPD single points in PySCF, in four functionals in SMD water, and in ωB97M-V also in C-PCM and a vacuum, 11 runs (2 to 22 atoms): 9 to 787 s each on 4 vCPUs (AMD EPYC, Intel Xeon).", "relaxation of the lowest candidates by B3LYP-D4 in C-PCM water, in PySCF, 5 runs (2 to 12 atoms): 16 to 195 s each on 4 vCPUs (AMD EPYC, Intel Xeon).", "vibrations by B3LYP-D4 in C-PCM water, in PySCF, 5 runs (2 to 12 atoms): 7 to 177 s each on 4 vCPUs (AMD EPYC).", "search by a learned potential (OrbMol-v2) plus a model of solvation, 2 runs (2 to 3 atoms): 9 to 51 s each on 4 vCPUs (AMD EPYC)."]}